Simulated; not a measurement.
{"step": "Mo((CH3)3CN)2* → Mo((CH3)3CN)* + (CH3)3CN*", "face": "Mo₃Si(110)", "about": "Part of a network of reactions for the thermal atomic layer deposition of Mo3Si on itself. The slab was cut from the crystal at rev-vdW-DF2's lattice (a = 4.891 Å), and is 6.7 Å thick, with its lowest 44% of atoms held and Si outermost. In rev-vdW-DF2 it had the lowest surface energy of 15 endings of 5 low-index faces that aren't polar, each in its smallest cell, at chemical potentials midway between those of the film's equilibria with its two neighbouring solids. In rev-vdW-DF2's tests of this slab with Cl, CO and an adatom, a finer k-mesh than the energies' moved an energy of adsorption by up to 0.008 eV (0.5%), a wider cell (where the site was the same) by 0.005 eV (0.3%), and more held layers by 0.05 eV (3.1%), where the percentages are of those energies' mean size.", "method": "Plane-wave PAW DFT in our DFT code. rev-vdW-DF2 made the structures and vibrations, from starts that learned potentials proposed, and r²SCAN+rVV10, optB88-vdW and RPBE are single points on those structures. optB88-vdW is close kin to rev-vdW-DF2, so their agreement shows little, and RPBE has no dispersion, so it binds large fragments too weakly. A star marks what is adsorbed. Each fragment is alone in its cell on a clean face, where a film that grows is crowded and rough. Energies are electronic, with no zero-point energy unless they say so. The slab is Mo72Si36, with its lowest 48 atoms held, in a cell of 2.03 nm² by 25 Å, with a dipole correction. Its k-mesh is 2×2 shifted for structures and 2×2 shifted for energies, which are extrapolated from a Gaussian smearing of 0.2 eV. Each energy had a search for lower electronic states. rev-vdW-DF2's also tested for a magnet, and the other methods have spin only where it found one. Wavenumbers are with the slab held still, so by the reduced mass the stretch of a bond to one of its atoms is too low, by up to about half where that atom is much the lighter. Reactants and products are each at their lowest found, and apart, from runs that aren't among those timed here. Atoms count as bonded within 1.22 times the sum of their covalent radii plus 0.1 Å, and hollows of different stacking aren't told apart.", "search": "The learned potential PET-MAD began 18 scans and 40 guesses with the bonds half made, and refined the lowest, which it also tried at 24 other places. Another learned potential climbed from 32 copies of the lowest tops. DFT tried 4 of the lowest paths, and a lower one may exist. Moves between sites and conformers are taken to be faster than the step. One calculator jumped between all these structures, which is the likely cause of any warning on its trajectory's energy.", "known_errors": ["Against 15 barriers of small molecules on Ru, Rh, Ir and NiAl, derived from measurements (three are those of functionals that match molecular beams, one of them RPBE), the mean absolute error was 0.41 eV (46% of the mean size) in rev-vdW-DF2, 0.50 (55%) in r²SCAN+rVV10, 0.35 (39%) in optB88-vdW and 0.16 (18%) in RPBE. On average rev-vdW-DF2 put the 7 from the gas 0.56 eV (77%) too low, the 5 splittings on the surface 0.29 eV (31%) too low and the 3 recombinations 0.28 eV (22%) too high. In rev-vdW-DF2, 29 differences between them of over 0.2 eV (0.87 on average) were 58% off, and 86% had the right sign. So rev-vdW-DF2 missed our pass mark (0.2 eV and 25%, with differences under 50% off and 85% right in sign). RPBE met it. Trends between faces are barely tested. No measured case had a halogen, a precursor or a large ligand, or was on Mo or a silicide.", "In all 26 whole reactions that were checked against tabulated enthalpies (of metal halides, carbonyls and RuO₄), all four methods put the way from the gaseous precursor to the film too far uphill, by a mean 1.6 to 1.9 eV a molecule (47% to 57% of the mean size). Their spread doesn't show this error, and how it's shared among the steps is unknown.", "A random 162 steps were searched again on PET-MAD alone, about three times as hard and from another seed. In rev-vdW-DF2 its top was over 0.1 eV lower (about 14% of a typical barrier) in 24, and that much higher in 11. Only 10 of the lower ones were converged saddles that lead to the products, and those were at most 0.5 eV lower.", "As a test of the program alone, VASP made r²SCAN+rVV10 single points on the same structures for 1099 steps of smaller fragments without spin. Its barriers differed from our DFT code's by a mean 0.004 eV (0.6% of their mean size), and by at most 0.03."], "outcome": "The top is a saddle that was converged on DFT's forces, with a negative curvature along its mode. DFT relaxations from its two sides gave the structures before and after it. Those could stop at 0.05 eV/Å, so either may be a shelf and no true minimum.", "top_above_the_reactants_eV": {"r²SCAN+rVV10": 1.25, "optB88-vdW": 1.23, "RPBE": 1.51}, "reaction_energy_eV": {"rev-vdW-DF2": 0.25, "r²SCAN+rVV10": 0.23, "optB88-vdW": 0.34, "RPBE": 0.54, "range": "0.31 eV, 91% of their mean size (0.11 eV without RPBE)", "signs": "agree"}, "rates": {"about": "By transition-state theory, at kT/h over the highest in free energy of the top and the two sides, with no tunnelling, diffusion or count of equivalent paths. Where two fragments meet, a constant is per site, and is to be multiplied by both coverages. The adsorbate's atoms vibrate harmonically on a rigid slab, with imaginary modes and those under 50 cm⁻¹ raised to that, which understates the entropy of what is loosely bound.", "°C": [200, 300, 400], "forward": {"rev-vdW-DF2_zero_point_change_to_the_top_eV": -0.03, "rev-vdW-DF2_prefactor_over_the_top_at_300_°C_per_s": "1.3e+12", "log10_rate_constant_per_s": {"rev-vdW-DF2": [-0.3, 1.9, 3.4], "r²SCAN+rVV10": [-0.9, 1.4, 3.0], "optB88-vdW": [-0.7, 1.6, 3.1], "RPBE": [-3.7, -0.9, 1.0], "range": [3.4, 2.8, 2.4], "range_without_RPBE": [0.6, 0.5, 0.4]}}, "backward": {"rev-vdW-DF2_zero_point_change_to_the_top_eV": -0.02, "rev-vdW-DF2_prefactor_over_the_top_at_300_°C_per_s": "3.5e+12", "log10_rate_constant_per_s": {"rev-vdW-DF2": [2.6, 4.4, 5.6], "r²SCAN+rVV10": [1.9, 3.8, 5.1], "optB88-vdW": [3.3, 4.9, 6.1], "RPBE": [2.4, 4.2, 5.5], "range": [1.4, 1.1, 1.0], "range_without_RPBE": [1.4, 1.1, 1.0]}}}, "in_rev-vdW-DF2": {"apart": {"Mo((CH3)3CN)2*": "Mo to 3 Mo and 3 Si; N to 1 Si (×2)", "Mo((CH3)3CN)*": "Mo to 3 Mo and 2 Si; N to 1 Mo and 1 Si", "(CH3)3CN*": "N to 2 Mo and 1 Si"}, "along_the_path": {"before": {"eV_against_the_top_on_the_structures_mesh": -0.91, "parting_Mo1–N15_Å": 2.05, "bonded": "Mo to 3 Mo and 2 Si; N to 1 Mo and 1 Si; N to 1 Si"}, "top": {"eV_against_the_top_on_the_structures_mesh": 0.0, "parting_Mo1–N15_Å": 2.85, "bonded": "Mo to 3 Mo and 2 Si; N to 2 Mo and 1 Si; N to 1 Si"}, "after": {"eV_against_the_top_on_the_structures_mesh": -0.15, "parting_Mo1–N15_Å": 3.55, "bonded": "Mo to 3 Mo and 2 Si; N to 2 Mo and 1 Si; N to 1 Si"}}, "at_the_top": {"bonds_to_the_slab_Å": {"Mo1–Mo(s)": [2.5, 2.72, 3.03], "Mo1–Si(s)": [2.53, 2.59], "N15–Si(s)": [1.77], "N15–Mo(s)": [2.28, 2.37], "N29–Si(s)": [1.81]}, "own_bonds_Å": {"C2–C6": 1.54, "C6–C7": 1.53, "C6–C11": 1.53, "C6–N15": 1.5, "C16–C20": 1.54, "C20–C21": 1.53, "C20–C25": 1.53, "Mo1–N29": 1.93, "C20–N29": 1.48}, "bader_charge_e": -1.6, "bader_charges_e": {"Mo1": 0.66, "C2": 0.01, "C6": 0.34, "C7": 0.01, "C11": 0.02, "N15": -1.53, "C16": 0.03, "C20": 0.36, "C21": 0.01, "C25": 0.02, "N29": -1.43}, "work_function_eV": {"clean": 4.7, "with_it": 4.0}, "d_band_centre_of_the_bonded_atoms_when_clean_eV": -0.34, "largest_move_of_a_slab_atom_Å": 0.22, "wavenumbers_cm-1": "81i 45 69 72 79 92 101 134 146 173 191 198 228 239 264 270 277 293 300 305 329 345 353 381 392 456 464 485 503 577 581 769 778 885 894 896 898 920 923 928 956 998 1005 1006 1012 1145 1152 1187 1192 1203 1204 1327 1337 1339 1345 1367 1369 1391 1411 1415 1416 1420 1425 1437 1438 1440 1441 1445 1455 2776 2918 2919 2921 2935 2937 2961 2987 2987 2990 3000 3000 3003 3005 3010 3012 3017 3019", "structure_Å": "Mo1 0.00 0.00 0.96; C2 1.47 -1.57 3.20; H3 0.67 -0.82 3.01; H4 1.56 -1.62 4.29; H5 1.13 -2.55 2.82; C6 2.80 -1.15 2.55; C7 3.23 0.23 3.06; H8 4.23 0.48 2.70; H9 2.53 1.01 2.72; H10 3.26 0.23 4.16; C11 3.86 -2.19 2.93; H12 3.98 -2.22 4.02; H13 4.83 -1.93 2.48; H14 3.58 -3.19 2.58; N15 2.63 -1.11 1.06; C16 0.25 2.20 4.13; H17 -0.15 2.66 5.05; H18 1.20 2.70 3.88; H19 0.45 1.14 4.34; C20 -0.77 2.36 2.99; C21 -1.04 3.85 2.77; H22 -1.75 4.01 1.94; H23 -1.47 4.30 3.68; H24 -0.11 4.39 2.53; C25 -2.07 1.63 3.34; H26 -2.52 2.05 4.25; H27 -2.80 1.73 2.52; H28 -1.89 0.55 3.50; N29 -0.19 1.74 1.77; Mo(s) -0.04 -1.71 -1.55; Mo(s) -0.84 0.67 -1.54; Mo(s) 1.95 0.32 -0.58; Si(s) 0.41 2.45 0.21; Si(s) -2.11 -1.12 0.11; Mo(s) 4.43 -1.27 -0.48; Si(s) 1.96 -2.37 0.02"}}, "notes": ["Whatever has over nine atoms other than H is in a wider cell than the rest. Each energy is taken against its own cell's clean slab."], "run_times": ["a search for a fragment's poses with the learned potential PET-MAD (137 atoms): 1,584 s on 16 vCPUs (AMD EPYC).", "a search for a step's saddles with the learned potential PET-MAD (137 atoms): 1,184 s on 16 vCPUs (AMD EPYC).", "rev-vdW-DF2 search for a saddle and its ends in our DFT code, with the learned potential PET-MAD choosing the steps, 2 runs (137 atoms): 1,077 to 6,507 s each on 16 vCPUs (AMD EPYC).", "rev-vdW-DF2 relaxation of a slab in our DFT code (108 atoms): 55 s on 16 vCPUs (AMD EPYC).", "rev-vdW-DF2 single point on a slab in our DFT code, with a search for lower electronic states, 3 runs (108 to 137 atoms): 33 to 571 s each on 16 vCPUs (AMD EPYC, Intel Xeon).", "r²SCAN+rVV10 single point on a slab in our DFT code, with a search for lower electronic states, 2 runs (108 to 137 atoms): 122 to 241 s each on 16 vCPUs (AMD EPYC).", "optB88-vdW single point on a slab in our DFT code, with a search for lower electronic states, 2 runs (108 to 137 atoms): 48 to 81 s each on 16 vCPUs (AMD EPYC).", "RPBE single point on a slab in our DFT code, with a search for lower electronic states, 2 runs (108 to 137 atoms): 31 to 286 s each on 16 vCPUs (AMD EPYC, Intel Xeon).", "searches for saddles and their ends with a learned potential, and not DFT (137 atoms): 24 s on one shared H100.", "rev-vdW-DF2 force constants of an adsorbate by finite differences in our DFT code, 5 runs (137 atoms): 1,032 to 3,969 s each on 16 vCPUs (AMD EPYC, Intel Xeon)."]}